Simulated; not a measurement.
{"formula": "TlSr2YCu2O7", "space_group": "P4/mmm", "property": "relaxed structure and formation energy", "method": {"name": "r²SCAN+U (U = 3 eV on Cu)", "program": "dft", "known_error": "On oxides, oxysalts and halides of mono- and divalent Cu in our tests, each left out of the fit of its elements' energies, it missed measured formation enthalpies by 0.02 eV per atom on average. Its competing phases and elements may have used one too. Put on one zero, their energies agreed within 0.13 meV per atom in nine of ten, but about one magnetic run in fifty ended in another state."}, "notes": ["A learned potential took the relaxation's first steps, and DFT finished it. No distortion of lower symmetry was looked for, except any that an order of spins or orbitals brings, so the crystal may be unstable against one.", "The values with spin–orbit coupling rest on a further run, with no atom moved and the spins started along c. All the others leave it out.", "The hull is built from a list of measured and predicted phases of these elements, in the same method. Most of those were relaxed by a learned potential and then loosely by DFT, which in a few left the potential's cell as it was.", "The energies of the metals with a U, and of O₂, F₂ and Cl₂, each have a shift that is fitted to measured formation enthalpies.", "A label such as O1 counts that element's sites, in the structure's order.", "Its gap is called direct or indirect in the zone of the magnetic cell, which is twice as large as the crystal's primitive cell and folds its bands.", "In our tests on ten oxides and oxychlorides of divalent Cu, the gap in r²SCAN with a U missed measured ones by 0.4 eV on average, and was from 1.0 too narrow to 0.4 too wide.", "r²SCAN+U can choose the wrong magnetic order, or give one to a crystal that really has none.", "Where Cu is beyond divalent, the gap and the moments can be false: r²SCAN with a U gave both to LaCuO₃, whose films are paramagnetic metals (Wang et al., arXiv:2504.07369, 2025)."], "caution": "Some of these results are doubtful; see the notes after them.", "structure": {"cell": {"a": 3.798, "c": 11.995}, "sites": [["Tl", "1a", 0, 0, 0], ["Sr", "2h", 0.5, 0.5, 0.2079], ["Y", "1d", 0.5, 0.5, 0.5], ["Cu", "2g", 0, 0, 0.3628], ["O", "1c", 0.5, 0.5, 0], ["O", "2g", 0, 0, 0.1725], ["O", "4i", 0, 0.5, 0.3796]], "relaxed_in": "r²SCAN+U (U = 3 eV on Cu)", "before_relaxation": {"source": "a calculated one from the Materials Project", "space_group": "P4/mmm", "cell": {"a": 3.825, "c": 12.19}, "sites": [["Tl", "1a", 0, 0, 0], ["Sr", "2h", 0.5, 0.5, 0.2062], ["Y", "1d", 0.5, 0.5, 0.5], ["Cu", "2g", 0, 0, 0.3618], ["O", "1c", 0.5, 0.5, 0], ["O", "2g", 0, 0, 0.174], ["O", "4i", 0, 0.5, 0.3801]]}}, "values": {"formation_energy_eV_per_atom": -2.167, "energy_above_hull_meV_per_atom": 0, "band_gap_eV": 1.23, "gap_is_direct": false, "least_direct_gap_eV": 1.52, "density_g_per_cm3": 6.79, "volume_Å3_per_atom": 13.31, "magnetic_order": "antiferromagnetic", "kind_of_order_is_decided_in_this_method": true, "net_moment_μB_per_formula_unit": 0.0, "formation_energy_with_spin_orbit_eV_per_atom": -2.161, "band_gap_with_spin_orbit_eV": 1.22, "dimensions_of_bonding": 3, "is_polar": false, "nearest_neighbours_Å": {"Cu–O": 1.91, "Tl–O": 2.07, "Y–O": 2.39, "Sr–O": 2.49}, "neighbours": {"Tl": "6 O (2 at 2.07 and 4 at 2.69 Å, the nearest two 180° apart)", "Sr": "9 O (1 at 2.49, 4 at 2.72 and 4 at 2.80 Å)", "Y": "8 O at 2.39 Å [YO₈ cube]", "Cu": "5 O (4 at 1.91 and 1 at 2.28 Å) [CuO₅ square pyramid]", "O1": "2 Sr at 2.49 Å and 4 Tl at 2.69 Å", "O2": "1 Tl at 2.07 Å, 1 Cu at 2.28 Å (Tl–O–Cu 180°) and 4 Sr at 2.72 Å", "O3": "2 Cu at 1.91 Å (168° apart), 2 Y at 2.39 Å and 2 Sr at 2.80 Å"}, "shortest_distances_of_other_pairs_Å": {"Y–Cu": 3.15, "Sr–Cu": 3.27, "Cu–Cu": 3.29, "Sr–Y": 3.5, "Tl–Sr": 3.66, "Tl–Tl": 3.8, "Sr–Sr": 3.8, "Y–Y": 3.8}, "lowest_mixture_of_other_formulas": [{"formula": "SrCuO2", "space_group": "Cmcm", "share_of_atoms": 0.462, "formation_energy_eV_per_atom": -1.993, "structure_is_from": "the Materials Project"}, {"formula": "Tl2SrO4", "space_group": "Pnma", "share_of_atoms": 0.269, "formation_energy_eV_per_atom": -1.571, "structure_is_from": "the Materials Project"}, {"formula": "Y2O3", "space_group": "Ia-3", "share_of_atoms": 0.192, "formation_energy_eV_per_atom": -3.96, "structure_is_from": "the Materials Project"}, {"formula": "CuO", "space_group": "C2/c", "share_of_atoms": 0.077, "formation_energy_eV_per_atom": -0.813, "structure_is_from": "the Materials Project"}], "energy_above_that_mixture_meV_per_atom": 0}, "notes_on_the_results": {"notes": ["The formation energy is relative to hcp Tl, fcc Sr (ferromagnetic in r²SCAN, unlike the real metal; the moments lower it by about 8 meV per atom), hcp Y (ferromagnetic in r²SCAN, unlike the real metal; the moments lower it by about 40 meV per atom), Cu's fitted energy and O₂'s fitted energy.", "Another structure of this formula, one from the Materials Project in space group Pmm2, lies 5 meV per atom below the crystal, which counts as a tie, and has nearly the same volume.", "The relaxed crystal is itself among the listed phases, one from the Materials Project, and the Materials Project or the COD lists a sample in its space group.", "Occupations of the d shells' natural orbitals, out of 1 for each spin, with U = 3 eV on Cu: Cu, majority 1.00 × 3, 0.97 × 2 and minority 1.00 × 3, 0.96, 0.43.", "The electrons with a U may settle in several states, and this is the lowest that a search found in this cell."]}, "run_times": {"relaxation_and_ground_state": ["r²SCAN+U single point, 13 runs: from 10 s (13 atoms, 144 k-points, light settings) to 34 s (26 atoms, 72 k-points, spin-polarised, light settings) on 4 vCPUs (AMD EPYC), summing to 5.1 min.", "r²SCAN+U single point, 6 runs (spin-polarised): from 15 s to 17 s (both of those: 26 atoms, 72 k-points, light settings) on 16 vCPUs (AMD EPYC), summing to 96 s.", "r²SCAN+U search for the lowest filling of the orbitals, 2 runs (spin-polarised, light settings): 16 s (26 atoms, 8 k-points) and 52 s (13 atoms, 16 k-points) on 4 vCPUs (AMD EPYC).", "r²SCAN+U relaxation, 2 runs (spin-polarised): 20 s (26 atoms, 32 k-points, 7 steps) and 22 s (13 atoms, 200 k-points, 6 steps) on 16 vCPUs (AMD EPYC).", "r²SCAN+U single point with band energies, 6 runs (26 atoms, 100 k-points, spin-polarised): from 14 s (bands at 7 k-points) to 27 s (bands at 28 k-points) on 16 vCPUs (AMD EPYC), summing to 1.8 min.", "r²SCAN+U single point with band energies (26 atoms, 16 k-points, bands at 7 k-points, spin-polarised): 28 s on 4 vCPUs (AMD EPYC).", "r²SCAN+U+SOC single point with band energies (26 atoms, 16 k-points, bands at 7 k-points): 95 s on 16 vCPUs (AMD EPYC).", "Together these used 2.0 vCPU-hours."]}}